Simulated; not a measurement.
{"formula": "RbCo2Cl6", "space_group": "C2/c", "property": "magnetic ordering temperature, exchange couplings and magnons", "method": {"name": "r²SCAN+U+rVV10 (U = 2.3 eV on Co) fit to collinear orders' energies, with a classical Monte Carlo", "program": "The DFT code and UppASD 6.0.2", "known_error": "On oxides and fluorides with a U it was mostly too low, and came within a quarter of the measured ordering temperature for 7 of 9 in our first test but only 1 of 11 in a second, where it gave 0.1 to 2 times the measured one, and it was far too high for a ferromagnetic iodide."}, "notes": ["These values belong to the calculated collinear order, which may well not be the real one, and another order would have others.", "The couplings are from the energies of collinear orders, with the relaxed crystal held. 18 runs were made, in cells of up to 36 atoms. The k-meshes have 24 to 45 points.", "The Curie–Weiss temperature is much rougher than an ordering temperature, and can have the wrong sign where couplings compete.", "With the same couplings, quantum spins S would have mean-field and Curie–Weiss temperatures (S + 1)/S times as large as these classical ones.", "With a U the couplings and magnons may still be too strong. Classical spins order too low, which can hide that in the temperature.", "The remaining notes are on the crystal's structure and ground state.", "In our tests on five chlorides and bromides, the gap in r²SCAN with a U was up to 1.5 eV too narrow.", "r²SCAN+U+rVV10 can choose the wrong magnetic order, or give one to a crystal that really has none."], "caution": "Some of these results are doubtful; see the notes after them.", "values": {"neel_temperature_K": null}, "structure": {"cell": {"a": 12.617, "b": 12.742, "c": 6.513, "beta": 105.37}, "sites": [["Rb", "4e", 0, 0.1623, 0.25], ["Co", "8f", 0.1876, 0.4344, 0.1711], ["Cl", "8f", 0.1321, 0.0587, 0.7098], ["Cl", "8f", 0.1329, 0.299, -0.0407], ["Cl", "8f", 0.1212, 0.4204, 0.4654]], "relaxed_in": "r²SCAN+U+rVV10 (U = 2.3 eV on Co)", "starting_structure": "a calculated one from the Alexandria database"}, "ground_state": {"method": "r²SCAN+U+rVV10", "program": "dft", "energy_above_hull_meV_per_atom": 140, "magnetic_order": "antiferromagnetic"}, "notes_on_the_results": {"notes": ["The fit is too poor for any of the figures below to be given as a value. Such a misfit comes from couplings of more than two spins, from orbitals that are filled differently in different orders, or from longer couplings than could be fitted.", "They are fitted to E = −Σ J e·e over pairs of unit vectors, so a positive J favours parallel spins. There are 7 couplings, out to 6.5 Å, which take in those of longer bonds. Of the couplings, 4 are too small to tell from none, and taken as none. The fit misses the energies by 4.8 meV per spin, where those energies span 53 meV per spin. The spins are Co 3.5 μB, by the orders' net moments.", "The chief couplings in meV, each with the first atom's number of such neighbours and how their spins lie: Co–Co −6.1 (2 at 3.66 Å, opposed), +32.7 (1 at 5.60 Å, parallel), −6.1 (2 at 6.51 Å, parallel).", "All of one atom's couplings add up to: Co +32.7 meV. In such a sum each counts as positive where it favours this order. In the model, parallel spins lie 12 meV per spin above this order, with the structure held.", "Cooled in UppASD, the model ends in a spiral or canted state, 6.9 meV per spin below this order. That gain is 29.7% of the cooled state's energy. In that state the Co–Co pairs at 3.66 Å that are opposed in this order have a mean cosine of −0.26, and the Co–Co pairs at 6.51 Å that are parallel in this order have a mean cosine of −0.87. The gain is under twice what the fit misses its own energies by, so it doesn't show which state is really lower.", "In a classical Monte Carlo (UppASD) the cooled state orders at 24 K, against 180 K in mean field. That state isn't the collinear order that was calculated. In one direction its order has next to no stiffness, since its layers or chains are hardly coupled or since couplings cancel, and a lone layer or chain of such spins never quite orders. So the Monte Carlo's figure is only an estimate: the temperature at which the order spreads across the finite sample that was simulated, or across one of its layers. Whether and where the real crystal orders would depend on its anisotropy and on quantum fluctuations, which are left out. The Curie–Weiss temperature is +32 K for these classical spins.", "The remaining notes are on the crystal's structure and ground state.", "The crystal's relaxation moved far from the starting structure."]}, "run_times": {"this_property": ["r²SCAN+U+rVV10 single point, 18 runs (spin-polarised): from 16 s (18 atoms, 45 k-points) to 2.1 min (36 atoms, 24 k-points) on 16 vCPUs, summing to 15 min.", "UppASD, classical Heisenberg Monte Carlo temperature scan with the model's ground state (4 spins and 10 couplings per cell, supercells of some thousands of spins): 67 s on 16 vCPUs (AMD EPYC).", "Together these used 4.3 vCPU-hours."]}}